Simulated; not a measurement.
{"formula": "Co3Ir7", "space_group": "C2/m", "property": "magnetic moments under pressure", "method": {"name": "r²SCAN, from cells of slightly less and more volume with the shape and atoms relaxed, at 0 K", "program": "dft", "known_error": "In our tests of r²SCAN on three strongly magnetic metals, the net moment's fall with pressure was within 12% of the measured one in two of them, but three times too small in YFe₂, and in 29 crystals whose d ln m/d ln V was 1 or more, another meta-GGA found no magnetic order in half, and typically differed by a factor of two in the rest."}, "notes": ["The values leave out spin–orbit coupling.", "The remaining notes are on the crystal's structure and ground state.", "r²SCAN puts the magnetic metals Cr, Fe and Co too low in energy beside many of their compounds, so one that has been made can seem unstable, most of all where that element is among its competing phases.", "r²SCAN can give a metal moments that are too large, or that the real one lacks, and can choose the wrong order."], "structure": {"cell": {"a": 13.577, "b": 3.777, "c": 5.325, "beta": 101.83}, "sites": [["Co", "2a", 0, 0, 0], ["Co", "4i", 0.1966, 0, 0.6025], ["Ir", "2c", 0, 0, 0.5], ["Ir", "4i", 0.2014, 0, 0.1111], ["Ir", "4i", 0.398, 0, 0.697], ["Ir", "4i", 0.3994, 0, 0.1955]], "relaxed_in": "r²SCAN", "starting_structure": "a calculated one from the Alexandria database"}, "values": {"log_moment_slope_with_log_volume": 1.74, "hydrostatic_bulk_modulus_GPa": 303}, "ground_state": {"method": "r²SCAN", "program": "dft", "energy_above_hull_meV_per_atom": 41, "magnetic_order": "antiferromagnetic"}, "notes_on_the_results": {"notes": ["With 2% less and more volume (steps of 0.02 in ln V), and the shape and atoms relaxed, in the same magnetic order, the pressure changes by +6.36 and −5.76 GPa, which is a bulk modulus of 303 GPa. Each 1% of volume changes a by 0.34%, b by 0.33% and c by 0.33%, and the angles too.", "The integral of the spin density's size, which is 0.75 μB per atom, changes by −3.55% when squeezed and by +3.40% when stretched, so d ln m/d ln V is 1.74."]}, "run_times": {"this_property": ["r²SCAN relaxation in a fixed cell, 9 runs (20 atoms, 400 k-points, spin-polarised): from 1.7 min (2 steps) to 3.3 min (4 steps) on 16 vCPUs, summing to 20 min."]}}